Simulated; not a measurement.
{"formula": "Ba2CaBi2CuF14", "space_group": "C2/c", "property": "magnetic ground state among collinear orders", "method": {"name": "r²SCAN", "program": "dft", "known_error": "On insulators without a U in our tests, it told rightly whether a magnet has a net moment or is an antiferromagnet in 124 of 135, missed measured ordered moments by 0.4 μB on average, and gave an order to 9 of 22 that really have none. Its competing phases and elements may have used any of our builds. Put on one zero, their energies agreed within 0.13 meV per atom in nine of ten, but about one magnetic run in fifty ended in another state."}, "notes": ["The moments are spins alone, and a site's is that within a sphere whose radius is about 0.4 of its atom's shortest bond.", "A label such as F1 counts that element's sites, in the structure's order.", "The values with spin–orbit coupling rest on a further run, with no atom moved and the spins started along c. All the others leave it out."], "caution": "Some of these results are doubtful; see the notes after them.", "structure": {"cell": {"a": 14.01, "b": 5.422, "c": 16.521, "beta": 91.35}, "sites": [["Ba", "8f", 0.1876, 0.4164, 0.3824], ["Ca", "4e", 0, 0.9628, 0.25], ["Bi", "8f", 0.1, 0.4748, 0.1209], ["Cu", "4a", 0, 0, 0], ["F", "8f", 0.0204, 0.1176, 0.3888], ["F", "8f", 0.0349, 0.3628, 0.8281], ["F", "8f", 0.0713, 0.2912, 0.9847], ["F", "8f", 0.1164, 0.2594, 0.2382], ["F", "8f", 0.1452, 0.2217, 0.5308], ["F", "8f", 0.1508, 0.2211, 0.6969], ["F", "8f", 0.245, 0.1056, 0.8867]], "relaxed_in": "r²SCAN", "starting_structure": "a calculated one from the Alexandria database"}, "values": {"magnetic_order": "ferromagnetic", "kind_of_order_is_decided_in_this_method": false, "net_moment_μB_per_formula_unit": 1.0, "magnetisation_T": 0.037, "site_moments_μB": {"Cu": 0.77, "F1": 0.05, "F3": 0.06}, "with_spin_orbit": {"sizes_of_spin_moments_μB": {"Cu": 0.77}, "net_spin_moment_μB_per_formula_unit": 1.0}, "without_it_on_the_same_k_points": {"sizes_of_spin_moments_μB": {"Cu": 0.77}, "net_spin_moment_μB_per_formula_unit": 1.0}, "list_of_orders": [{"order": "spins opposed in none of the Cu–Cu pairs at 5.42 Å, none at 7.51 Å and all at 8.26 Å", "energy_meV_per_magnetic_atom": 0.0}, {"order": "spins opposed in none of the Cu–Cu pairs at 5.42 Å, all at 7.51 Å and half at 8.26 Å", "energy_meV_per_magnetic_atom": 0.0}, {"order": "parallel spins", "energy_meV_per_magnetic_atom": 0}, {"order": "spins opposed in none of the Cu–Cu pairs at 5.42 Å, none at 7.51 Å and half at 8.26 Å", "energy_meV_per_magnetic_atom": 0.0}, {"order": "spins opposed in all of the Cu–Cu pairs at 5.42 Å, half at 7.51 Å and all at 8.26 Å", "energy_meV_per_magnetic_atom": 0.1}]}, "ground_state": {"method": "r²SCAN", "program": "dft", "energy_above_hull_meV_per_atom": 56}, "notes_on_the_results": {"notes": ["By their coarse meshes of k-points, the list's energies can be several meV off.", "The lowest orders that were compared lie within 1 meV per magnetic atom of each other, so in this method the crystal would order only below about 10 K, if at all, unless other pairs of spins couple more strongly.", "The magnetic order is undecided, since the lowest states are too close to rank with confidence. One of them has opposed spins and no net moment, and the values are for another.", "This is the lowest state found from 11 collinear starts. The list's distances and energies, per Cu, are from rougher runs with fewer k-points, on the structure relaxed from parallel spins. With the full k-points, and relaxed only where that promised a gain, the best other state lies within 0.1 meV per Cu of it. The list leaves out further states, from 0.0 up.", "Without a U, the gap in r²SCAN of a compound with moments on an open d shell can be several times too narrow."]}}